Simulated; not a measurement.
{"formula": "LiLaOS", "space_group": "P4/nmm", "property": "effective masses", "method": {"name": "r²SCAN without spin–orbit coupling or phonons, as the bare bands' conductivity masses, averaged over each edge's carriers at 300 K", "program": "The DFT code and BoltzTraP2 26.3.1", "known_error": "In our tests against HSE06 with spin–orbit coupling, r²SCAN's mean masses were 8% off for the electrons of 12 semiconductors and 13% off for the holes of nine, which were mostly too light."}, "notes": ["A carrier's mass is the harmonic mean over directions.", "The distance to the next band is the least at one k-point, among the states within 0.1 eV of the edge.", "Spin–orbit coupling splits a degenerate valence top, and can make the holes' density-of-states mass lighter.", "The remaining notes are on the crystal's structure and ground state.", "The gap in r²SCAN is typically 20 to 30% too narrow, by our tests."], "values": {"electron_mass_mₑ": 0.74, "electron_masses_by_direction_mₑ": {"in the ab plane": 0.55, "along c": 2.7}, "electron_density_of_states_mass_mₑ": 0.84, "effective_density_of_conduction_states_at_300_K_per_cm3": 1.9e+19, "conduction_bottom_at": "Γ", "distance_to_the_next_conduction_band_eV": 0.08, "hole_mass_mₑ": 1.4, "hole_masses_by_direction_mₑ": {"in the ab plane": 1.4, "along c": 1.7}, "hole_density_of_states_mass_mₑ": 2.6, "effective_density_of_valence_states_at_300_K_per_cm3": 1.1e+20, "valence_top_at": "Γ", "distance_to_the_next_valence_band_eV": 0.0}, "structure": {"origin_choice": 2, "cell": {"a": 4.015, "c": 8.755}, "sites": [["Li", "2a", 0.75, 0.25, 0], ["La", "2c", 0.25, 0.25, 0.3573], ["O", "2b", 0.75, 0.25, 0.5], ["S", "2c", 0.25, 0.25, 0.8392]], "relaxed_in": "r²SCAN", "starting_structure": "a calculated one from the Materials Project"}, "ground_state": {"method": "r²SCAN", "program": "dft", "energy_above_hull_meV_per_atom": 0, "magnetic_order": "none"}, "notes_on_the_results": {"notes": ["Two bands meet at the valence top, to within 5 meV."]}, "run_times": {"this_property": ["r²SCAN single point with band energies, 3 runs (8 atoms, 64 k-points): from 7 s to 11 s (both of those: bands at 50 k-points) on 4 vCPUs (Intel Xeon), summing to 29 s.", "r²SCAN single point with band energies, 3 runs (8 atoms, 64 k-points): from 5 s (bands at 320 k-points) to 6 s (bands at 256 k-points) on 16 vCPUs (Intel Xeon), summing to 16 s.", "BoltzTraP2, band interpolation and Boltzmann transport (8 atoms, 5 bands, 452 irreducible k-points): 16 s on 4 vCPUs (Intel Xeon).", "Together these used 7.3 vCPU-minutes."]}}